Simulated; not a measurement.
{"material": "amorphous Ge₂₀Sb₅S₄₈Te₂₇", "nominal_atomic_percent": {"Ge": 20.0, "S": 48.0, "Sb": 5.0, "Te": 27.0}, "how_its_cells_were_made": "A learned potential (a NEP) cooled 6 melts of about 100 atoms (starting temperature 1200 K) at 0.7 K/ps, under 0.3 GPa, and another, PET-MAD, annealed them. VASP, in r²SCAN+rVV10 without spin, then relaxed each glass's atoms and volume at 0 K. The melts were cooled under a load, which was chosen to bring six trial glasses near their measured densities. So fast a quench leaves more disorder than a real glass has, and the composition may really crystallise or unmix.", "cell": "Number 4 of 6. One cell's values scatter about the glass's.", "atoms_in_the_cell": {"Ge": 20, "S": 48, "Sb": 6, "Te": 27}, "structure": {"method": "A learned potential's quench, last relaxed in r²SCAN+rVV10 by our DFT code.", "cubic_cell_side_angstrom": 14.638, "positions_angstrom": {"Ge": [[11.43, 9.4, 4.61], [3.21, 10.82, 3.64], [7.07, 4.79, 7.43], [10.8, 12.81, 4.93], [9.22, 6.99, 13.63], [9.33, 7.01, 5.91], [6.7, 2.29, 1.19], [10.73, 4.36, 11.92], [4.27, 6.5, 8.24], [0.59, 7.72, 13.88], [4.62, 6.22, 4.9], [13.76, 0.92, 10.14], [0.22, 10.37, 3.77], [7.33, 8.04, 3.99], [3.47, 6.13, 12.6], [12.66, 12.68, 2.61], [12.37, 5.88, 14.59], [9.6, 3.95, 0.54], [4.61, 4.07, 0.3], [6.16, 11.3, 3.58]], "S": [[6.34, 6.19, 9.02], [8.19, 5.68, 0.46], [10.31, 11.0, 6.02], [11.26, 7.85, 6.4], [0.69, 6.88, 6.77], [10.45, 12.48, 2.7], [11.16, 7.76, 14.42], [8.82, 2.31, 1.84], [9.26, 5.2, 7.25], [2.8, 5.15, 4.24], [12.8, 4.91, 12.63], [0.18, 1.44, 14.01], [12.91, 14.45, 1.3], [3.36, 4.5, 8.07], [9.82, 2.85, 13.28], [14.4, 3.01, 9.72], [13.69, 9.65, 5.44], [5.93, 0.25, 1.63], [7.5, 8.29, 6.19], [6.23, 4.74, 5.35], [13.13, 0.05, 8.19], [12.48, 6.12, 9.14], [13.05, 13.19, 4.73], [1.52, 12.17, 4.22], [12.24, 0.67, 11.72], [11.55, 4.47, 1.48], [5.35, 7.4, 3.16], [1.25, 6.16, 12.4], [5.46, 3.75, 2.33], [9.05, 6.66, 3.7], [4.17, 7.73, 6.44], [3.25, 8.02, 9.54], [4.58, 11.55, 2.0], [0.84, 14.41, 10.96], [14.09, 9.32, 12.82], [6.13, 2.89, 13.77], [4.79, 10.67, 5.22], [7.79, 9.94, 2.91], [1.97, 9.0, 3.32], [2.6, 3.13, 0.23], [9.4, 6.12, 11.59], [2.33, 8.92, 14.52], [4.07, 4.22, 11.65], [14.23, 6.63, 0.92], [10.58, 3.2, 10.05], [7.39, 13.0, 4.35], [4.41, 6.25, 14.63], [13.74, 10.88, 1.86]], "Sb": [[1.76, 10.26, 12.48], [6.32, 0.55, 4.1], [1.61, 4.63, 6.35], [14.02, 13.98, 12.91], [12.38, 3.78, 8.48], [0.63, 0.52, 1.62]], "Te": [[10.05, 9.91, 9.97], [7.87, 12.89, 0.44], [6.32, 12.48, 12.74], [3.39, 11.82, 9.05], [7.4, 10.62, 9.46], [8.88, 0.06, 10.23], [10.98, 2.29, 4.45], [7.91, 13.04, 8.29], [6.83, 1.89, 10.46], [2.31, 2.65, 12.48], [7.63, 9.01, 13.38], [2.12, 12.52, 14.23], [4.06, 14.01, 12.89], [10.73, 11.87, 11.74], [9.56, 10.79, 14.27], [0.19, 6.61, 9.11], [4.64, 8.15, 11.48], [13.64, 2.44, 5.21], [3.6, 14.6, 4.25], [6.41, 2.32, 7.82], [2.42, 0.77, 6.61], [0.13, 3.05, 2.82], [1.15, 11.16, 7.64], [9.86, 0.36, 6.01], [13.89, 10.84, 9.59], [11.9, 12.69, 8.84], [3.85, 14.59, 8.74]]}}, "density": {"method": "The volume that VASP's r²SCAN+rVV10 gave after the learned potential's quench.", "known_error": "It was about 4% under the measured density in 32 chalcogenide glasses and films.", "g_per_cm3": 3.79}, "thermal_conductivity": {"method": "Calculated by the harmonic theory of Allen and Feldman, in r²SCAN+rVV10 without spin, by our plane-wave PAW DFT code. That relaxed the cell's atoms again at its volume, to 0.003 eV/Å, and found its force constants by perturbation theory, at 300 eV and Γ. They were interpolated to 4×4×4 wavevectors, with the long-ranged forces of the Born charges. A mode's diffusivity sums its couplings to the others by the heat flux, and we gave that sum's delta function a Gaussian's standard deviation of 0.48 meV, which is four spacings of the lower half of the modes. The modes have Bose–Einstein statistics, and the structure is frozen at every temperature. Anharmonicity, the long free paths of sound waves, any electrons' heat and a film's interfaces are left out.", "known_error": "It usually reads low, and it failed its check on changes. For about 35 chalcogenide glasses and films at room temperature, it gave a median of about 0.75 of the measured value, and 0.6 to 1.15 for eight in ten. Most bulk selenides read about 0.7, as did Ge₂Sb₂Te₅, the best-measured film, while one laboratory's films and two Te-rich glasses mostly read high. It followed the changes among bulk Ge–Ga–Se glasses, but among like tellurides it did worse than assuming none. Other temperatures are unchecked, and many such glasses soften or crystallise below 600 K.", "cautions": ["Some of these results are doubtful; see the notes after them."], "at_300_k_w_per_m_k": 0.129, "along_x_y_and_z_at_300_k_w_per_m_k": [0.167, 0.121, 0.0988], "by_temperature_w_per_m_k": {"100 K": 0.112, "150 K": 0.121, "200 K": 0.125, "250 K": 0.128, "300 K": 0.129, "400 K": 0.131, "500 K": 0.132, "600 K": 0.132}, "notes_on_the_results": {"cautions": ["In this cell, some interpolated modes away from Γ are imaginary, and are left out."]}}, "dielectric_response": {"method": "Perturbation theory in r²SCAN+rVV10 by our DFT code, on one shifted k-point, with the ions' part from the harmonic modes at Γ. One soft mode can dominate that part in a cell.", "known_error": "These weren't checked against measurements, and defect levels in a quenched cell's gap can inflate them. In 99 chalcogenide cells the electronic constant was a median 6% above that of a method in VASP, and the static one 9%. In this cell, the program warned that the k-points may be too few for this response.", "electronic_dielectric_constant": 6.78, "static_dielectric_constant": 10.2, "mean_born_charges_e": {"Ge": 2.62, "S": -1.46, "Sb": 2.38, "Te": 0.13}}, "run_times": ["r²SCAN+rVV10 relaxation, perturbation theory with a field and Allen–Feldman sums in our DFT code (101 atoms): 898 s on 16 vCPUs (AMD EPYC)."]}